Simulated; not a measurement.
{"formula": "Pb10ZnCr6Si2O32F2", "space_group": "P-1", "property": "orbital make-up of the electronic states", "method": {"name": "r²SCAN, with Löwdin's projections of the states", "program": "our DFT code", "known_error": "In our tests on 61 crystals, our DFT code and VASP agreed within 0.05 eV on a centre and 1 point on a share nine times in ten, but another choice of orbitals often changes a share by 10 to 60% of itself, and typically moves a centre by 0.1 eV, or by 0.3 for an early metal's d and 0.7 for a metal's p."}, "notes": ["Our DFT code projects the states on free atoms' orbitals, made orthogonal by Löwdin's method, and our own script averages over energy, so counts and shares are approximate.", "A shell's centre is the mean energy of the middle 80% of its filled states, over all its element's atoms, and its marks are the means around their 10% and 90% points. Its count includes its share of the bonds, so a formally empty shell has one too.", "What a shell has below the lowest energy that is counted, as in the 2s bands of N, O and F, is left out, so its count can be short.", "In our tests against measurement (in arXiv:1505.05245 and arXiv:2007.11150), r²SCAN put the d states of Zn and Cd 1.6 to 3.2 eV too high.", "Energies are from the valence-band top, and states are counted down to −12 eV, or −17 for Pb 6s and Zn 3d. A shell may have gaps between its marks, so its centre is a mean and needn't be a level. Weight in a distant band can pull a mark far out, and the centre too.", "The shares of the highest filled and the lowest empty state are means over any states that are degenerate with them. Those within 0.3 eV can differ, since a flatter band nearby can outweigh that state.", "The rest of the states lies in shells that aren't named, such as most elements' outer s, or in no orbital, as between the atoms. Most metals' empty p shells aren't projected on, so their neighbours' counts and shares take in part of that weight.", "These states are calculated without spin–orbit coupling, which would split Pb 6p.", "The remaining notes are on the crystal's structure and ground state.", "The gap in r²SCAN is typically 20 to 30% too narrow, by our tests."], "values": {"filled_shells": {"Pb 6s": {"electrons_per_atom": 1.8, "centre_eV": -4.95, "lower_mark_eV": -7.1, "upper_mark_eV": -0.5}, "Pb 6p": {"electrons_per_atom": 0.8, "centre_eV": -3.05, "lower_mark_eV": -4.8, "upper_mark_eV": -0.7}, "Zn 3d": {"electrons_per_atom": 9.9, "centre_eV": -3.86, "lower_mark_eV": -5.1, "upper_mark_eV": -1.6}, "Cr 3d": {"electrons_per_atom": 3.9, "centre_eV": -3.98, "lower_mark_eV": -5.0, "upper_mark_eV": -2.5}, "Si 3p": {"electrons_per_atom": 0.9, "centre_eV": -3.61, "lower_mark_eV": -5.6, "upper_mark_eV": -1.8}, "O 2p": {"electrons_per_atom": 4.8, "centre_eV": -2.44, "lower_mark_eV": -4.9, "upper_mark_eV": -0.7}, "F 2p": {"electrons_per_atom": 5.6, "centre_eV": -3.18, "lower_mark_eV": -5.4, "upper_mark_eV": -1.6}}, "shares_within_0.3_eV_of_the_valence_band_top_percent": {"O 2p": 72, "Pb 6s": 17, "Pb 6p": 5, "Cr 3d": 2, "Zn 3d": 1, "F 2p": 1, "the rest": 2}, "shares_within_0.3_eV_of_the_conduction_band_bottom_percent": {"Cr 3d": 54, "O 2p": 32, "Pb 6p": 9, "the rest": 4}, "shares_of_the_highest_filled_state_percent": {"O 2p": 72, "Pb 6s": 18, "Pb 6p": 5, "Cr 3d": 2, "F 2p": 1, "the rest": 2}, "shares_of_the_lowest_empty_state_percent": {"Cr 3d": 55, "O 2p": 29, "Pb 6p": 12, "the rest": 3}}, "structure": {"cell": {"a": 9.569, "b": 9.891, "c": 10.008, "alpha": 65.33, "beta": 71.23, "gamma": 69.32}, "sites": [["Pb", "2i", 0.1254, 0.2552, 0.3469], ["Pb", "2i", 0.1583, 0.6521, 0.9342], ["Pb", "2i", 0.2659, 0.4667, 0.5767], ["Pb", "2i", 0.3276, 0.036, 0.7045], ["Pb", "2i", 0.3579, 0.7588, 0.1715], ["Zn", "1a", 0, 0, 0], ["Cr", "2i", 0.2423, 0.8433, 0.4861], ["Cr", "2i", 0.2631, 0.1656, 0.0104], ["Cr", "2i", 0.458, 0.3556, 0.2174], ["Si", "2i", 0.0258, 0.663, 0.2902], ["O", "2i", 0.0102, 0.4902, 0.7043], ["O", "2i", 0.0707, 0.7716, 0.1144], ["O", "2i", 0.1133, 0.2838, 0.0809], ["O", "2i", 0.1353, 0.2577, 0.6165], ["O", "2i", 0.1331, 0.9445, 0.3669], ["O", "2i", 0.1522, 0.7244, 0.6379], ["O", "2i", 0.1728, 0.6222, 0.3607], ["O", "2i", 0.2104, 0.034, 0.9865], ["O", "2i", 0.2923, 0.9621, 0.5261], ["O", "2i", 0.3087, 0.4256, 0.1401], ["O", "2i", 0.3497, 0.2613, 0.8459], ["O", "2i", 0.3932, 0.7357, 0.8834], ["O", "2i", 0.3804, 0.0776, 0.1232], ["O", "2i", 0.3941, 0.7327, 0.4107], ["O", "2i", 0.413, 0.2333, 0.3835], ["O", "2i", 0.4923, 0.5078, 0.7701], ["F", "2i", 0.1155, 0.9296, 0.8182]], "relaxed_in": "r²SCAN", "starting_structure": "a calculated one from the Materials Project"}, "ground_state": {"method": "r²SCAN", "program": "our DFT code", "energy_above_hull_meV_per_atom": 4, "magnetic_order": "none"}, "run_times": {"this_property": ["Our DFT code, r²SCAN single point with density of states (53 atoms, 3×3×3 k-mesh, 7×7×7 k-mesh for the density of states): 9.9 min on 16 vCPUs (Intel Xeon)."]}}